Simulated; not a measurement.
{"formula": "Sc4SbP2", "space_group": "Cmcm", "property": "electric field gradients and quadrupole couplings", "method": {"name": "r²SCAN", "program": "dft", "known_error": "In our tests on 74 crystals, 83 quadrupole couplings of various elements lay typically 10% from the measured ones, and within 25% four times in five, though small ones can be far off."}, "notes": ["The gradients are for atoms at rest. Vzz is the tensor's principal value of largest size. A coupling is the size of eQVzz/h, for the isotope's tabulated quadrupole moment Q (Stone, IAEA, INDC(NDS)-0833, 2021). A site's number counts its element's sites in the structure's order.", "Spin–orbit coupling is left out, which can move the gradients at and beside Sb. In our tests it moved some heavy elements' by next to nothing, and Bi's in Bi₂Se₃ by over half."], "caution": "Some of these results are doubtful; see the notes after them.", "values": {"sites": {"Sc1": {"Vzz_1e21_V_per_m2": 5.79, "asymmetry": 0.06, "isotope": "45Sc", "quadrupole_coupling_size_MHz": 30.8, "highest_NQR_line_MHz": 6.6}, "Sc2": {"Vzz_1e21_V_per_m2": -2.64, "asymmetry": 0.74, "isotope": "45Sc", "quadrupole_coupling_size_MHz": 14.0, "highest_NQR_line_MHz": 2.83}, "Sc3": {"Vzz_1e21_V_per_m2": -1.5, "asymmetry": 0.42, "isotope": "45Sc", "quadrupole_coupling_size_MHz": 7.96, "highest_NQR_line_MHz": 1.67}, "Sb": {"Vzz_1e21_V_per_m2": -10.2, "asymmetry": 0.61, "Vzz_axis": "along a", "isotope": "121Sb", "quadrupole_coupling_size_MHz": 134, "highest_NQR_line_MHz": 37.9}, "P": {"Vzz_1e21_V_per_m2": -1.02, "asymmetry": 0.15}}}, "structure": {"cell": {"a": 3.858, "b": 12.339, "c": 12.593}, "sites": [["Sc", "4a", 0, 0, 0], ["Sc", "4c", 0, 0.4336, 0.25], ["Sc", "8f", 0, 0.2626, 0.6168], ["Sb", "4c", 0, 0.1088, 0.25], ["P", "8f", 0, 0.3669, 0.0581]], "relaxed_in": "r²SCAN", "starting_structure": "a calculated one from the Alexandria database"}, "ground_state": {"method": "r²SCAN", "program": "dft", "energy_above_hull_meV_per_atom": 24, "magnetic_order": "none"}, "notes_on_the_results": {"notes": ["By Löwdin's projections, Sb's p orbital along the axis of Vzz holds 1.39 electrons, and the two across it 1.37 each on average. These counts move charge from anions to cations, so they compare only between sites with like neighbours, and to about 0.03 electron. In our tests an imbalance of under 0.2 electron followed the gradient poorly.", "At Sc1, Sc2, Sc3 and P, a coarser mesh of k-points may change the gradient by up to a quarter, or by 0.04 × 10²¹ V/m² where it is small."]}, "run_times": {"this_property": ["r²SCAN single point with electric field gradients, 2 runs (14 atoms): 12 s (324 k-points) and 17 s (640 k-points) on 16 vCPUs (AMD EPYC).", "r²SCAN single point (14 atoms, 324 k-points, spin-polarised): 76 s on 16 vCPUs (AMD EPYC).", "Together these used 28 vCPU-minutes."]}}